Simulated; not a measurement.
{"material": "amorphous Zr₃₅La₁₃Te₅₂ oxide", "nominal_atomic_percent": {"La": 4.43, "O": 65.93, "Te": 17.72, "Zr": 11.93}, "how_its_cells_were_made": "The learned potential PET-MAD-S 1.6 cooled 6 melts of about 100 atoms (starting temperature 3100 to 4100 K) at 69 to 91 K/ps, with its pressure corrected to DFT's, to 45% of their starting temperature, and then to 300 K in a few ps. VASP, in r²SCAN+rVV10 without spin, then relaxed each glass's atoms and volume at 0 K. Springs kept the hot anions from pairing. So fast a quench leaves more disorder than a real glass has, and the composition may really crystallise or unmix.", "cell": "Number 4 of 6. One cell's values scatter about the glass's.", "atoms_in_the_cell": {"La": 4, "O": 66, "Te": 18, "Zr": 12}, "structure": {"method": "A learned potential's quench, last relaxed in r²SCAN+rVV10 by our DFT code.", "cubic_cell_side_angstrom": 11.634, "positions_angstrom": {"La": [[11.55, 9.34, 10.41], [7.09, 10.29, 8.42], [8.9, 4.84, 6.16], [6.61, 7.87, 11.16]], "O": [[8.42, 0.64, 7.59], [4.7, 9.89, 7.56], [10.6, 4.5, 0.39], [5.15, 9.37, 10.01], [8.49, 7.99, 0.86], [1.65, 6.11, 4.93], [9.62, 9.1, 8.87], [5.57, 4.11, 6.04], [10.6, 1.68, 1.03], [4.64, 9.92, 1.07], [8.34, 6.3, 10.36], [10.76, 5.63, 5.29], [2.52, 5.77, 11.26], [2.32, 0.9, 1.18], [8.73, 8.6, 3.86], [2.81, 7.31, 8.51], [6.24, 0.97, 0.54], [7.31, 8.0, 8.85], [3.37, 0.34, 6.22], [1.13, 1.93, 5.92], [5.22, 5.98, 10.21], [5.91, 2.3, 4.06], [3.39, 1.25, 3.76], [7.44, 9.69, 6.09], [2.32, 8.61, 10.94], [1.18, 5.12, 7.59], [2.68, 8.17, 3.05], [8.27, 1.72, 10.89], [8.11, 6.97, 5.95], [5.79, 4.94, 2.83], [2.49, 3.65, 9.43], [11.08, 7.92, 0.77], [2.07, 1.24, 8.39], [4.29, 2.91, 1.77], [11.57, 7.98, 3.46], [7.58, 3.25, 7.83], [1.83, 5.38, 2.55], [8.18, 1.22, 2.4], [11.11, 3.78, 3.0], [0.66, 1.05, 3.23], [6.13, 0.63, 9.44], [7.27, 10.42, 11.05], [9.77, 6.36, 2.52], [8.14, 10.34, 2.15], [0.19, 11.17, 5.51], [9.27, 11.54, 4.62], [8.22, 4.5, 3.91], [4.29, 1.7, 10.82], [7.87, 5.32, 1.11], [3.3, 3.85, 4.34], [2.48, 9.53, 6.07], [3.33, 3.26, 7.0], [10.16, 10.61, 0.4], [5.78, 1.22, 6.52], [1.45, 9.9, 8.51], [1.65, 3.09, 0.14], [0.18, 2.69, 9.47], [11.17, 0.35, 8.04], [1.56, 9.94, 1.61], [3.26, 11.1, 10.21], [4.53, 7.0, 0.97], [10.54, 2.96, 7.26], [11.1, 10.4, 2.78], [10.72, 7.0, 10.02], [0.74, 0.06, 10.96], [3.61, 6.03, 6.42]], "Te": [[10.2, 1.78, 8.73], [4.16, 10.29, 5.82], [6.34, 2.11, 10.57], [7.73, 11.47, 3.62], [9.86, 3.3, 1.66], [11.29, 1.2, 4.83], [4.33, 5.34, 0.04], [1.2, 4.46, 10.6], [9.11, 7.24, 8.84], [3.17, 5.68, 3.83], [6.08, 3.11, 2.4], [2.51, 2.3, 2.46], [8.92, 8.65, 5.7], [7.71, 5.99, 2.86], [1.8, 6.78, 6.98], [4.54, 4.68, 7.46], [1.18, 9.43, 3.48], [7.53, 1.9, 6.53]], "Zr": [[1.39, 11.37, 7.2], [8.4, 0.05, 0.47], [11.54, 5.81, 3.56], [3.18, 8.65, 1.11], [9.76, 6.44, 0.23], [1.27, 3.05, 7.66], [2.31, 1.35, 10.47], [4.24, 2.21, 5.34], [9.85, 8.88, 2.12], [5.05, 11.15, 11.15], [3.26, 9.19, 9.24], [0.25, 0.08, 1.28]]}}, "density": {"method": "The volume that VASP's r²SCAN+rVV10 gave after the learned potential's quench.", "known_error": "It was 4% from the measured density (root mean square) in 45 oxide glasses and dense films.", "g_per_cm3": 5.28}, "thermal_conductivity": {"method": "Calculated by the harmonic theory of Allen and Feldman, in r²SCAN+rVV10 without spin, by our plane-wave PAW DFT code. That relaxed the cell's atoms again at its volume, to 0.003 eV/Å, and found its force constants by perturbation theory, at 500 eV and Γ. They were interpolated to 4×4×4 wavevectors, with the long-ranged forces of the Born charges. A mode's diffusivity sums its couplings to the others by the heat flux, and we gave that sum's delta function a Gaussian's standard deviation of 0.97 meV, which is four spacings of the lower half of the modes. The modes have Bose–Einstein statistics, and the structure is frozen at every temperature. Anharmonicity, the long free paths of sound waves, any electrons' heat and a film's interfaces are left out.", "known_error": "It usually reads low, and it failed its check on films. For about 55 bulk oxide glasses at room temperature, it gave a median 0.8 of the measured value, and 0.65 to 1.1 for eight in ten. About a quarter of those were measured as diffusivities, which we multiplied by our own heat capacities. For 19 oxide and nitride films the median was 0.8 too, but that range was 0.5 to 1.6, and it predicted the changes between one laboratory's films no better than assuming none. In–Zn and In–Ga–Zn oxides read 0.45 to 0.75, and no oxide of Hf or Zr could be checked. Other temperatures are nearly unchecked, and the cold values can be much lower still, as Si₃N₄'s was at 100 K.", "at_300_k_w_per_m_k": 0.529, "along_x_y_and_z_at_300_k_w_per_m_k": [0.569, 0.507, 0.511], "by_temperature_w_per_m_k": {"100 K": 0.295, "150 K": 0.385, "200 K": 0.45, "250 K": 0.496, "300 K": 0.529, "400 K": 0.571, "500 K": 0.594, "600 K": 0.609}}, "dielectric_response": {"method": "Perturbation theory in r²SCAN+rVV10 by our DFT code, on a shifted 2×2×2 mesh, with the ions' part from the harmonic modes at Γ. One soft mode can dominate that part in a cell.", "known_error": "These weren't themselves checked against measurements. In 356 oxide cells both constants were a median 2% above those of a method in VASP, whose static constant erred by about 25% against measured oxides. That one was 1.6 to 1.8 times too high for five of nine films with much La or Zr, and only 0.4 to 0.6 of the four highest measured constants, those of Nb₂O₅, SrTa₂O₆, LaLuO₃ and a bismuth borate.", "electronic_dielectric_constant": 4.13, "static_dielectric_constant": 16.4, "mean_born_charges_e": {"La": 4.34, "O": -2.18, "Te": 3.7, "Zr": 4.98}}, "run_times": ["r²SCAN+rVV10 relaxation, perturbation theory with a field and Allen–Feldman sums in our DFT code (100 atoms): 789 s on 16 vCPUs (AMD EPYC)."]}